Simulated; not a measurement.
{"formula": "NbAs", "space_group": "I4_1md", "property": "dilute substitutional solute", "of": {"solute": "Ga"}, "method": {"name": "r²SCAN supercell, relaxed in a fixed cell and corrected for its strain", "program": "our DFT code", "known_error": "In pure non-magnetic metals, plain r²SCAN missed 22 measured heats of solution by 0.13 eV on average and up to 0.5, 32 changes of volume by 0.6 Å³ and up to 3.8, with transition metals' the worst, and 18 bindings with a vacancy by 0.07 eV and up to 0.2, and all three heats at saturation were 0.3 to 0.7 eV too high; no compound was checked."}, "notes": ["One atom of Ga took the place of one of As or Nb in a supercell of 48 atoms that repeats every 9.8 Å, and the atoms were relaxed in the fixed cell. Each of two unlike sites was calculated.", "No site between the atoms was calculated. Each relaxation kept its starting symmetry, so a lower form with less would have been missed. Zero-point motion and the entropy of vibrations are left out."], "caution": "Some of these results are doubtful; see the notes after them.", "values": {"replaces": "As", "heat_of_solution_from_its_element_eV": 0.82, "chemical_potential_of_the_replaced_atom_for_that_heat_from_its_element_eV": -1.25, "heat_of_solution_at_saturation_eV": 1.33, "change_of_volume_Å3_per_solute_atom": 1.2}, "structure": {"cell": {"a": 3.458, "c": 11.763}, "sites": [["Nb", "4a", 0, 0, 0], ["As", "4a", 0, 0, 0.4178]], "relaxed_in": "r²SCAN", "starting_structure": "a measured one from the Crystallography Open Database"}, "ground_state": {"method": "r²SCAN", "program": "our DFT code", "energy_above_hull_meV_per_atom": 0, "magnetic_order": "none"}, "notes_on_the_results": {"notes": ["Its heat of solution on As is 0.82 eV, counted from α-Ga (space group Cmce). That is for the growth of the host that favours the solute most, with a chemical potential, counted from the element at 0 K, of −1.25 eV for As, in equilibrium with solid Nb₂As (structure by analogy). It would be 2.16 eV on Nb, in the growth that favours each. So those differences aren't site preferences. In a growth in which the host is poorest in As, the Ga prefers the site of As to that of Nb by 2.36 eV. In a growth in which the host is poorest in Nb, the Ga prefers the site of As to that of Nb by 0.33 eV. At saturation the heat on As is 1.33 eV, with chemical potentials, counted from the elements at 0 K, of −0.29 eV for Ga and −1.03 eV for As, in equilibrium with solid NbGa₂ (structure by analogy) and solid Nb₃Ga₂ from the Materials Project. That heat depends on how stable solid NbGa₂ really is, for which only a predicted structure was used. The higher that is, the less dissolves.", "Relaxing moves the nearest atoms: 6 Nb by 0.03 Å outwards on average. By the cell's stress and the host's bulk modulus, each atom of Ga would swell the crystal by 1.2 Å³, or 7% of a mean atom's volume. No moment was put on the solute.", "Only the neutral solute was calculated. The host's bands only touch or overlap slightly, so the real crystal may have a gap, and a charged solute may then cost less.", "The remaining notes are on the crystal's structure and ground state.", "Only estimates put some other structures of this formula higher, so one may still be lower. They rest partly on a stored DFT result in ABINIT's r²SCAN, shifted by a fit to the scale of our DFT code's r²SCAN, and partly on a structure that a learned potential relaxed, and DFT didn't.", "The ground state's bands, in r²SCAN, touch or overlap only slightly, and that functional can close a real gap."]}, "run_times": {"this_property": ["Choice of a supercell: 3 s on 16 vCPUs (AMD EPYC).", "Our DFT code, r²SCAN single point, 7 runs: from 20 s (4 atoms, 2,304 k-points) to 1.8 min (48 atoms, 192 k-points) on 16 vCPUs (AMD EPYC), summing to 6.9 min.", "Our DFT code, r²SCAN relaxation in a fixed cell, 4 runs (48 atoms, 3×3×3 k-mesh): from 43 s (4 steps) to 64 s (7 steps) on 16 vCPUs (AMD EPYC), summing to 3.5 min.", "Together these used 2.8 vCPU-hours.", "Its runs, timed or not, include those on the perfect crystal, but not any shared ones behind its elements' energies and its competing phases."]}}